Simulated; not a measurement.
{"formula": "Cr3Ge0.5Ir0.5", "space_group": "Pm-3n", "property": "random alloy", "of": {"alloy": "Cr3Ge1-xIrx", "x": 0.5}, "method": {"name": "r²SCAN on a special quasirandom cell of 64 atoms, at 0 K and without the entropy of mixing", "program": "The DFT code, and icet 4.0 for the arrangement", "known_error": "We have no test on such alloys, and in our tests on eight alloys of two metals, the mixing energy missed the measured or fitted one by 17 meV per atom on average, and by 48 in Cu–Au."}, "notes": ["In our tests on metals, r²SCAN made strong magnets' moments 14% too large on average, and gave moments to many that have no magnetic order, which can also shift a mixing energy.", "The distances are means over each shared site's 12 nearest atoms.", "r²SCAN puts the magnetic metals Cr, Fe and Co too low in energy beside many of their compounds, so one that has been made can seem unstable, most of all where that element is among its competing phases. In our tests, the formation energies of CoSb, Co₂P, Zr₂Co, HfCo₂, FeGe, FeSi and Cr₃Si lay about 0.1 to 0.2 eV per atom above measured ones, but those of Pt's alloys with Cr or Fe (CrPt₃, FePt, FePt₃ and Fe₃Pt) lay about as far below."], "values": {"mixing_energy_meV_per_atom": -13.4, "interaction_parameter_eV_per_shared_site": -0.215, "formation_energy_eV_per_atom": -0.017, "net_spin_moment_μB_per_atom": 0.0, "mean_sizes_of_spin_moments_in_atomic_spheres_μB": {"Cr": 2.41}, "density_g_per_cm3": 8.9, "volume_Å3_per_atom": 13.45, "volume_above_vegards_law_percent": 3.9, "mean_nearest_neighbour_distances_Å": {"Cr–Ge": 2.66, "Cr–Ir": 2.65}}, "structure": {"cell": {"a": 4.757}, "sites": [["Cr", "6c", 0.25, 0, 0.5], [{"Ge": 0.5, "Ir": 0.5}, "2a", 0, 0, 0]], "relaxed_in": "r²SCAN", "starting_structure": "one between the relaxed Cr3Ge and Cr3Ir, both begun in the structure of Cr3Ge, which is a calculated one from the Materials Project"}, "ground_state": {"method": "r²SCAN", "program": "dft", "energy_above_hull_meV_per_atom": 76}, "notes_on_the_results": {"notes": ["Among measured and predicted phases the hull is of Cr, Ir4Ge5 (P-4c2) and CrIr (Pmma), and lies 89 meV per atom below the end members in this structure, from which the mixing energy is taken.", "The mixing energy takes the end members on the cell's own k-points, and would be −13.5 meV per atom with them on their usual meshes. In our tests on small cells of metals, the k-points left errors of up to 4 meV per atom in the mixing energy.", "The cell's spins were started in the antiferromagnetic order that was found for Cr3Ge. No other start was tried, so a lower state may exist, and a real alloy's spins may be disordered. The mixing energy is taken from each end member's own lowest state, which for Cr3Ir is antiferromagnetic.", "The structure is the supercell's average, in Cr3Ge's symmetry, and the atoms lie up to 0.08 Å from its sites. A learned potential took the relaxation's first steps, and DFT finished it.", "The formation energy is relative to antiferromagnetic bcc Cr, diamond Ge and fcc Ir."]}, "run_times": {"this_property": ["r²SCAN single point, 24 runs: from 5 s (8 atoms, 432 k-points, light settings) to 38 s (8 atoms, 864 k-points, spin-polarised) on 4 vCPUs (AMD EPYC), summing to 6.1 min.", "r²SCAN single point, 8 runs (16 atoms, spin-polarised, light settings): from 8 s (6×6×6 k-mesh) to 16 s (250 k-points) on 16 vCPUs (AMD EPYC), summing to 85 s.", "r²SCAN relaxation, 2 runs (8 atoms, 500 k-points, 6 steps): 6 to 7 s each on 4 vCPUs (AMD EPYC).", "r²SCAN relaxation, 3 runs (spin-polarised): from 15 s (8 atoms, 500 k-points, 6 steps) to 31 s (16 atoms, 180 k-points, 8 steps) on 16 vCPUs (AMD EPYC), summing to 71 s.", "r²SCAN single point with band energies (8 atoms, 864 k-points, bands at 213 k-points, spin-polarised): 23 s on 16 vCPUs (AMD EPYC).", "The learned potential PET-OMat, first guess at the structure, which DFT may not use (8 atoms): 10 s on 4 vCPUs (AMD EPYC).", "r²SCAN single point, 33 runs (8 atoms): from 7 s (500 k-points, light settings) to 65 s (500 k-points, spin-polarised, light settings) on 4 vCPUs (Intel Xeon), summing to 14 min.", "r²SCAN single point, 11 runs (spin-polarised): from 8 s (8 atoms, 500 k-points, light settings) to 8.6 min (64 atoms, 150 k-points) on 16 vCPUs (AMD EPYC), summing to 12 min.", "r²SCAN relaxation, 8 runs (spin-polarised): from 8 s (8 atoms, 500 k-points, 5 steps) to 5.4 min (64 atoms, 4×4×4 k-mesh, 4 steps) on 16 vCPUs (AMD EPYC), summing to 7.9 min.", "r²SCAN single point with band energies (8 atoms, 864 k-points, bands at 213 k-points, spin-polarised): 25 s on 16 vCPUs (AMD EPYC).", "The learned potential PET-OMat, relaxations of the shaken end members, with the choice of their supercell (64 atoms): 25 s on 4 vCPUs (AMD EPYC).", "icet and the learned potential PET-OMat, search for a special quasirandom structure, and its relaxation to start DFT from (64 atoms): 23 s on 4 vCPUs (AMD EPYC).", "r²SCAN relaxation, unconverged (64 atoms, 4×4×4 k-mesh, spin-polarised, 7 steps): 11 min on 16 vCPUs (AMD EPYC).", "Together these used 11 vCPU-hours.", "Its runs, timed or not, include those on its pure end members."]}}